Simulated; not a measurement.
{"formula": "La2SnTe", "space_group": "C2/c", "property": "orbital make-up of the electronic states", "method": {"name": "r²SCAN+rVV10, with Löwdin's projections of the states", "program": "our DFT code", "known_error": "In our tests on 61 crystals, our DFT code and VASP agreed within 0.05 eV on a centre and 1 point on a share nine times in ten, but another choice of orbitals often changes a share by 10 to 60% of itself, and typically moves a centre by 0.1 eV, or by 0.3 for an early metal's d and 0.7 for a metal's p."}, "notes": ["Our DFT code projects the states on free atoms' orbitals, made orthogonal by Löwdin's method, and our own script averages over energy, so counts and shares are approximate.", "A shell's centre is the mean energy of the middle 80% of its filled states, over all its element's atoms, and its marks are the means around their 10% and 90% points. Its count includes its share of the bonds, so a formally empty shell has one too.", "Energies are from the Fermi level, and states are counted down to −12 eV, or −17 for La 5d, Sn 5s, Sn 5p, Te 5s and Te 5p. A shell may have gaps between its marks, so its centre is a mean and needn't be a level. Weight in a distant band can pull a mark far out, and the centre too.", "Densities of states are of both spins, and are converged to about 5%, except beside narrow peaks and in dips. Those at the Fermi level are averaged over about 0.1 eV, so beside a steep edge they take in its tail.", "The rest of the states lies in shells that aren't named, such as most elements' outer s, or in no orbital, as between the atoms. Most metals' empty p shells aren't projected on, so their neighbours' counts and shares take in part of that weight.", "The d shell of La is wide enough to take in part of the neighbours' states, so its weight in the filled states and at the Fermi level can be too high.", "The f shell of La is empty in the free atom, so its count is mixed in from other states, and its weight in the filled states and at the Fermi level depends much on the projection.", "These states are calculated without spin–orbit coupling, which would split Sn 5p and Te 5p."], "structure": {"cell": {"a": 9.249, "b": 18.436, "c": 8.001, "beta": 125.08}, "sites": [["La", "8f", 0.2379, 0.0626, 0.2427], ["La", "8f", 0.2465, 0.1877, 0.743], ["Sn", "4e", 0, 0.1898, 0.25], ["Sn", "4e", 0, 0.935, 0.25], ["Te", "4e", 0, 0.4395, 0.25], ["Te", "4e", 0, 0.6854, 0.25]], "relaxed_in": "r²SCAN+rVV10", "starting_structure": "a calculated one from the Alexandria database"}, "values": {"filled_shells": {"La 5d": {"electrons_per_atom": 2.0, "centre_eV": -2.0, "lower_mark_eV": null, "upper_mark_eV": -0.5}, "La 4f": {"electrons_per_atom": 0.1, "centre_eV": -1.36, "lower_mark_eV": -4.2, "upper_mark_eV": -0.2}, "Sn 5s": {"electrons_per_atom": 1.4, "centre_eV": -6.44, "lower_mark_eV": -6.8, "upper_mark_eV": -5.7}, "Sn 5p": {"electrons_per_atom": 3.0, "centre_eV": -0.95, "lower_mark_eV": -1.8, "upper_mark_eV": -0.4}, "Te 5s": {"electrons_per_atom": 1.6, "centre_eV": -11.49, "lower_mark_eV": -11.6, "upper_mark_eV": -11.4}, "Te 5p": {"electrons_per_atom": 4.4, "centre_eV": -3.22, "lower_mark_eV": -3.8, "upper_mark_eV": -2.4}}, "states_at_the_fermi_level_per_eV_per_atom": 0.17, "mean_states_per_eV_per_atom_in_ranges_from_the_fermi_level": {"−1.5 to 0 eV": 0.94, "−0.3 to 0 eV": 0.36, "0 to 0.3 eV": 0.17, "0 to 1.5 eV": 0.48}, "shares_at_the_fermi_level_percent": {"La 5d": 42, "Sn 5p": 38, "La 4f": 11, "Te 5p": 6, "the rest": 3}, "states_at_the_fermi_level_per_eV_per_atom_of_its_element": {"La 5d": 0.15, "La 4f": 0.037, "Sn 5s": 0.001, "Sn 5p": 0.27, "Te 5s": 0.001, "Te 5p": 0.041}}, "ground_state": {"method": "r²SCAN+rVV10", "program": "our DFT code", "energy_above_hull_meV_per_atom": 11, "magnetic_order": "none"}, "notes_on_the_results": {"notes": ["Part of La 5d lies far down, among the s bands, which pull its lower mark down to −6.4 eV, so that isn't given as a value.", "Within 1.5 eV of the Fermi level the density of states, per eV and atom and averaged over about 0.1 eV, is highest (1.36) at −0.80 eV. It stays above half of that from −1.53 to −0.28 eV, which reaches beyond those 1.5 eV. Within 1.5 eV of the Fermi level it is lowest (0.15) at +0.05 eV."]}, "run_times": {"this_property": ["Our DFT code, r²SCAN+rVV10 single point with density of states (16 atoms, 5×5×5 k-mesh, 10×10×10 k-mesh for the density of states): 2.7 min on 16 vCPUs (AMD EPYC)."]}}